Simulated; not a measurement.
{"formula": "SrPr2Sc2O7", "space_group": "I4/mmm", "property": "band gap under pressure", "method": {"name": "r²SCAN, from cells of slightly less and more volume with the shape and atoms relaxed, at 0 K", "program": "our DFT code", "known_error": "In our tests of r²SCAN on nine mostly stiff crystals without moments, the gap's dE/d ln V was on average 1.0 eV from the measured one and its dE/dP 7 meV per GPa, though a soft crystal's error per GPa can be many times that; none of those tests used our PAW files with 4f in the core."}, "notes": ["With 4f held in the core, the band edges are those of the other electrons, and the real crystal may have a 4f level between them.", "The remaining notes are on the crystal's structure and ground state.", "Pr is calculated as trivalent, with its 4f electrons held in the core, so their moment and levels are left out. Its PAW file is pslibrary's, regenerated with an added f projector that was set by agreement with VASP.", "Pr's filled 4f level can really lie above the anions' bands, and narrow the gap greatly.", "The gap in r²SCAN is usually too narrow, unless a real 4f level lies inside it."], "caution": "Some of these results are doubtful; see the notes after them.", "values": {"gap_slope_with_pressure_meV_per_GPa": 6.4, "gap_slope_with_log_volume_eV": -0.96, "least_direct_gap_slope_with_log_volume_eV": 0.47, "hydrostatic_bulk_modulus_GPa": 151}, "structure": {"cell": {"a": 4.035, "c": 20.705}, "sites": [["Sr", "2a", 0, 0, 0], ["Pr", "4e", 0, 0, 0.1823], ["Sc", "4e", 0, 0, 0.4016], ["O", "2b", 0, 0, 0.5], ["O", "4e", 0, 0, 0.293], ["O", "8g", 0, 0.5, 0.1084]], "relaxed_in": "r²SCAN", "starting_structure": "a calculated one from the Open Quantum Materials Database"}, "ground_state": {"method": "r²SCAN", "program": "our DFT code", "energy_above_hull_meV_per_atom": 49, "band_gap_eV": 4.15, "magnetic_order_without_4f_moments": "none"}, "notes_on_the_results": {"notes": ["With 2% less and more volume (steps of 0.02 in ln V), and the shape and atoms relaxed, the pressure changes by +3.14 and −2.88 GPa, which is a bulk modulus of 151 GPa. Each 1% of volume changes a by 0.36% and c by 0.28%.", "The r²SCAN gap changes by +19 meV when squeezed and by −20 meV when stretched, so dE/d ln V is −0.96 eV and dE/dP is 6.4 meV per GPa.", "The least direct gap changes by −12 meV when squeezed and by +7 meV when stretched, so its dE/d ln V is 0.47 eV and its dE/dP is −3.1 meV per GPa. The two sides differ, so that slope is rough.", "A slope of under 1 eV in the volume is within the method's error, so even its sign is unsure."]}, "run_times": {"this_property": ["Our DFT code, r²SCAN relaxation in a fixed cell, 5 runs (12 atoms, 243 k-points): from 8 s (3 steps) to 15 s (6 steps) on 16 vCPUs (AMD EPYC), summing to 57 s.", "Our DFT code, r²SCAN single point with band energies, 3 runs (12 atoms, 64 k-points, bands at 28 k-points): 10 to 13 s each on 4 vCPUs (AMD EPYC), summing to 34 s.", "Together these used 17 vCPU-minutes."]}}